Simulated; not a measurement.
{"material": "amorphous Zn₀.₆Dy₀.₄O₀.₈₇N₀.₂₂ on Ge", "family": "amorphous insulators on silicon, germanium and other cubic channels", "design": {"channel": "Ge", "host": "Zn", "guest": "Dy", "share": 0.4, "nitrogen": 0.2}, "what": "one periodic stack of amorphous Zn₀.₆Dy₀.₄O₀.₈₇N₀.₂₂ and Ge(001), with two interfaces", "formula": "Dy28Zn42Ge88N18O73", "method": "A stack is periodic, with two abrupt interfaces on Ge(001), and has no native oxide, interlayer, hydrogen or fixed charge. The insulator has just enough extra anions to take the electrons of the faces' cut bonds. The insulator was melted and quenched between the faces by the learned potential PET-MAD, with every mass set to 25 u, under restraints that keep the channel whole, its back bonds free of anions, the anions apart and the film unpolarised. Then r²SCAN relaxed it for up to about eight steps at one k-point, with the channel's inner planes held, and lined up the two sides by the potentials at their atoms. The insulator's edges are medians over 6 cells of the glass alone, which PET-MAD quenched and r²SCAN relaxed. They are from PBE0 with 1/ε∞ of exact exchange, in one snapshot of PET-MAD's zero-point and 300 K vibrations. The channel's edges are HSE06's at r²SCAN's lattice, with the valence edge raised as spin–orbit coupling raises r²SCAN's. The code is our DFT code, but for the channel's lattice and spin–orbit shift and the glass's ε∞, which are VASP's.", "check_against_measurements": {"summary": "This method failed its check, against internal photoemission from one group on 12 channels and photoemission from seven groups on silicon. Between channels, a change in the insulator's conduction edge over the channel's valence edge was 0.68 eV off (root mean square), where 0.5 was allowed and predicting no change gives 0.70. A change of insulator was 0.69 eV off for electrons, against 0.64, and 0.87 for holes, against 0.92. Without silica, both were about twice as far off as predicting no change. Against internal photoemission, the conduction edges of insulators other than silica lay 0.5 eV too low on silicon, on average, and 0.5 eV too high on germanium. Barriers for holes were 0.7 eV too high on average, and Al₂O₃'s and HfO₂'s on silicon 0.9 to 2.3 eV too high. Nine of the alloy channels weren't compared, SiGe among them. The channel's gap, which the barrier for electrons subtracts, is unchecked, as are the density, the permittivity and the bonds.", "properties": {}}, "known_limit": "Where our DFT code holds a lanthanide's 4f shell in the core, it uses pslibrary's PAW files with an added f projector. That projector was set by agreement with VASP, so a repeat in VASP isn't wholly independent.", "caveats": ["The potential feels no long-range field, and it sets where the ions near the interface end up, and so the interface's dipole. Melting eight pairs again in r²SCAN moved their mean barriers by up to 0.7 eV, and the standard errors leave that out.", "A stack has a gap if r²SCAN gives it over 0.3 eV at its one k-point. The others are averaged in, and the mean is unsound if they are the majority.", "The learned potential treated Dy as Y. DFT has Dy with its 4f shell in the core, so the edges leave out any 4f levels.", "By our own rule, a cell is partly crystallised if its cations' strongest Bragg peak is over half a perfect crystal's. Glassy ones have 0.15 to 0.4 of it, and some lie between.", "The hybrid's gaps of these glasses can miss those of real films by about 2 eV either way. Silica's is 9.9 eV against a measured 8.9 (Afanas'ev and Stesmans, 2000)."], "this_stack": {"electron_barrier_ev": 1.21, "hole_barrier_ev": 1.306, "r2scan_gap_at_one_k_point_ev": 0.769}, "mean_of_all_stacks": {"electron_barrier_ev": 0.892, "hole_barrier_ev": 1.624, "percent_with_a_gap": 80.0}, "partly_crystallised": false, "strongest_bragg_peak_of_the_cations": 0.209, "mean_atom_of_the_channel_faces": {"bonds_to_insulator_anions": 2.0, "bonds_to_insulator_cations": 0.0, "bonds_along_the_face": 0.0, "share_with_under_four_bonds": 0.0}, "largest_force_left_ev_angstrom": 0.038, "quench_ps": 15.0, "structure_from_learned_potential": {"lattice_angstrom": [[11.361, 0.0, 0.0], [0.0, 11.361, 0.0], [0.0, 0.0, 33.951]], "sites_fractional": [["Ge", 0.042, 0.0205, 0.4263], ["Ge", 0.24, 0.2352, 0.4239], ["Ge", 0.0209, 0.496, 0.4182], ["Ge", 0.1885, 0.7351, 0.434], ["Ge", 0.5125, 0.0142, 0.4199], ["Ge", 0.7291, 0.2367, 0.4159], ["Ge", 0.5162, 0.5219, 0.4182], ["Ge", 0.7435, 0.7321, 0.4194], ["Ge", 0.1384, 0.3703, 0.3761], ["Ge", 0.3755, 0.1278, 0.3787], ["Ge", 0.1206, 0.8712, 0.3801], ["Ge", 0.3561, 0.6364, 0.3853], ["Ge", 0.6212, 0.379, 0.3753], ["Ge", 0.887, 0.1229, 0.3822], ["Ge", 0.6294, 0.8756, 0.3792], ["Ge", 0.8766, 0.6128, 0.3779], ["Ge", 0.001, 0.2504, 0.3365], ["Ge", 0.2502, 0.9972, 0.3372], ["Ge", 0.997, 0.7478, 0.3365], ["Ge", 0.257, 0.5044, 0.3363], ["Ge", 0.4977, 0.25, 0.3351], ["Ge", 0.7564, 0.0021, 0.3375], ["Ge", 0.4946, 0.7494, 0.3387], ["Ge", 0.7501, 0.4987, 0.3343], ["Ge", 0.125, 0.125, 0.2928], ["Ge", 0.375, 0.375, 0.2928], ["Ge", 0.125, 0.625, 0.2928], ["Ge", 0.375, 0.875, 0.2928], ["Ge", 0.625, 0.125, 0.2928], ["Ge", 0.875, 0.375, 0.2928], ["Ge", 0.625, 0.625, 0.2928], ["Ge", 0.875, 0.875, 0.2928], ["Ge", 0.0, 0.0, 0.251], ["Ge", 0.25, 0.25, 0.251], ["Ge", 0.0, 0.5, 0.251], ["Ge", 0.25, 0.75, 0.251], ["Ge", 0.5, 0.0, 0.251], ["Ge", 0.75, 0.25, 0.251], ["Ge", 0.5, 0.5, 0.251], ["Ge", 0.75, 0.75, 0.251], ["Ge", 0.125, 0.375, 0.2091], ["Ge", 0.375, 0.125, 0.2091], ["Ge", 0.125, 0.875, 0.2091], ["Ge", 0.375, 0.625, 0.2091], ["Ge", 0.625, 0.375, 0.2091], ["Ge", 0.875, 0.125, 0.2091], ["Ge", 0.625, 0.875, 0.2091], ["Ge", 0.875, 0.625, 0.2091], ["Ge", 0.0, 0.25, 0.1673], ["Ge", 0.25, 0.0, 0.1673], ["Ge", 0.0, 0.75, 0.1673], ["Ge", 0.25, 0.5, 0.1673], ["Ge", 0.5, 0.25, 0.1673], ["Ge", 0.75, 0.0, 0.1673], ["Ge", 0.5, 0.75, 0.1673], ["Ge", 0.75, 0.5, 0.1673], ["Ge", 0.125, 0.125, 0.1255], ["Ge", 0.375, 0.375, 0.1255], ["Ge", 0.125, 0.625, 0.1255], ["Ge", 0.375, 0.875, 0.1255], ["Ge", 0.625, 0.125, 0.1255], ["Ge", 0.875, 0.375, 0.1255], ["Ge", 0.625, 0.625, 0.1255], ["Ge", 0.875, 0.875, 0.1255], ["Ge", 0.0035, 0.9995, 0.0822], ["Ge", 0.255, 0.2484, 0.0821], ["Ge", 0.002, 0.5006, 0.0856], ["Ge", 0.2461, 0.7545, 0.0827], ["Ge", 0.5111, 0.9933, 0.0827], ["Ge", 0.7508, 0.2495, 0.0856], ["Ge", 0.4959, 0.5038, 0.0827], ["Ge", 0.7476, 0.754, 0.0824], ["Ge", 0.1336, 0.388, 0.0437], ["Ge", 0.3887, 0.1206, 0.0428], ["Ge", 0.132, 0.8834, 0.0374], ["Ge", 0.3762, 0.6376, 0.0406], ["Ge", 0.6191, 0.3665, 0.0448], ["Ge", 0.8813, 0.1339, 0.0437], ["Ge", 0.6401, 0.881, 0.0351], ["Ge", 0.8788, 0.6264, 0.0445], ["Ge", 0.9907, 0.2821, 0.0055], ["Ge", 0.2909, 0.987, 0.9975], ["Ge", 0.0136, 0.7349, 0.0005], ["Ge", 0.2344, 0.529, 0.9993], ["Ge", 0.5315, 0.2207, 0.9994], ["Ge", 0.7641, 0.0366, 0.9938], ["Ge", 0.4805, 0.7761, 0.996], ["Ge", 0.7637, 0.477, 0.0089], ["Dy", 0.204, 0.4655, 0.5833], ["N", 0.161, 0.9572, 0.8899], ["Zn", 0.3294, 0.9673, 0.6986], ["Zn", 0.5139, 0.2229, 0.7145], ["O", 0.6665, 0.0648, 0.783], ["Dy", 0.7451, 0.7129, 0.9462], ["Zn", 0.5838, 0.177, 0.5747], ["O", 0.2126, 0.355, 0.6455], ["Zn", 0.0646, 0.8157, 0.697], ["Dy", 0.568, 0.7075, 0.6808], ["N", 0.8588, 0.0434, 0.9503], ["Dy", 0.8415, 0.686, 0.8366], ["Dy", 0.554, 0.7657, 0.8762], ["O", 0.7481, 0.2822, 0.4653], ["Dy", 0.1287, 0.3648, 0.9078], ["O", 0.9863, 0.505, 0.9169], ["O", 0.2363, 0.4253, 0.7234], ["O", 0.2032, 0.6683, 0.6882], ["O", 0.5278, 0.6677, 0.8193], ["O", 0.7937, 0.349, 0.6598], ["Zn", 0.867, 0.2241, 0.8585], ["O", 0.8766, 0.8799, 0.8638], ["O", 0.7152, 0.0226, 0.5091], ["N", 0.0539, 0.222, 0.7201], ["Zn", 0.2795, 0.9821, 0.4737], ["N", 0.3293, 0.9129, 0.7575], ["Dy", 0.1452, 0.2231, 0.5135], ["O", 0.0724, 0.4145, 0.5373], ["Zn", 0.6511, 0.415, 0.8592], ["Dy", 0.65, 0.4314, 0.6019], ["O", 0.2597, 0.2442, 0.8913], ["O", 0.6965, 0.7624, 0.547], ["O", 0.8269, 0.5192, 0.5051], ["O", 0.3023, 0.0941, 0.6205], ["Zn", 0.1111, 0.5821, 0.8216], ["N", 0.3953, 0.8917, 0.9692], ["N", 0.2332, 0.8086, 0.4797], ["O", 0.9925, 0.9466, 0.4697], ["O", 0.8694, 0.3743, 0.9883], ["O", 0.8127, 0.3472, 0.5739], ["Zn", 0.6483, 0.0105, 0.7311], ["Dy", 0.0953, 0.6523, 0.9103], ["Zn", 0.1777, 0.9372, 0.7759], ["Dy", 0.2668, 0.7794, 0.6367], ["N", 0.8666, 0.2329, 0.8009], ["N", 0.7016, 0.1017, 0.6046], ["Zn", 0.9965, 0.1583, 0.7707], ["Zn", 0.535, 0.9875, 0.9444], ["Zn", 0.7291, 0.1751, 0.9246], ["Zn", 0.2986, 0.876, 0.9051], ["O", 0.2347, 0.0856, 0.9622], ["Dy", 0.0976, 0.8771, 0.5313], ["Zn", 0.794, 0.956, 0.905], ["Zn", 0.8442, 0.4322, 0.9287], ["O", 0.2201, 0.0437, 0.526], ["Dy", 0.0054, 0.312, 0.6557], ["N", 0.015, 0.4971, 0.7845], ["O", 0.1897, 0.52, 0.8722], ["O", 0.7129, 0.5745, 0.704], ["O", 0.276, 0.3077, 0.4701], ["Zn", 0.8475, 0.8243, 0.5461], ["O", 0.9993, 0.4716, 0.6984], ["Zn", 0.1096, 0.0806, 0.702], ["O", 0.3029, 0.6262, 0.6007], ["Zn", 0.6991, 0.243, 0.7811], ["O", 0.2819, 0.4823, 0.9523], ["O", 0.0271, 0.2011, 0.8808], ["Dy", 0.2992, 0.5928, 0.7446], ["Dy", 0.8711, 0.1518, 0.5749], ["Dy", 0.3642, 0.5755, 0.8457], ["O", 0.7927, 0.5841, 0.6075], ["Zn", 0.142, 0.497, 0.4915], ["Zn", 0.6418, 0.1656, 0.4911], ["O", 0.0563, 0.2584, 0.9596], ["O", 0.0301, 0.7077, 0.853], ["N", 0.1563, 0.9415, 0.6779], ["O", 0.2502, 0.6579, 0.8004], ["Zn", 0.981, 0.6048, 0.7441], ["Dy", 0.1951, 0.1164, 0.8483], ["O", 0.4841, 0.966, 0.5733], ["O", 0.6725, 0.826, 0.6429], ["O", 0.5176, 0.2953, 0.6158], ["Zn", 0.3291, 0.6911, 0.5053], ["Dy", 0.0537, 0.0787, 0.9322], ["O", 0.7891, 0.7469, 0.4691], ["O", 0.7284, 0.6717, 0.8874], ["Dy", 0.8753, 0.5814, 0.6651], ["O", 0.6528, 0.8732, 0.9257], ["O", 0.5261, 0.2202, 0.5258], ["Zn", 0.1629, 0.5087, 0.6731], ["O", 0.2859, 0.5338, 0.5211], ["Zn", 0.4553, 0.6179, 0.5752], ["Zn", 0.3626, 0.1797, 0.9285], ["Dy", 0.5671, 0.9005, 0.5217], ["Zn", 0.8785, 0.0376, 0.4978], ["O", 0.5896, 0.2861, 0.828], ["O", 0.6152, 0.1311, 0.4328], ["N", 0.0495, 0.0096, 0.8019], ["O", 0.623, 0.6343, 0.4338], ["O", 0.6218, 0.1014, 0.6867], ["N", 0.3658, 0.1442, 0.7103], ["Zn", 0.8817, 0.4028, 0.7997], ["Zn", 0.704, 0.3999, 0.7037], ["N", 0.6071, 0.336, 0.7424], ["Dy", 0.6456, 0.5996, 0.502], ["Dy", 0.4196, 0.3754, 0.5142], ["O", 0.4623, 0.2969, 0.9598], ["Zn", 0.7131, 0.1994, 0.6497], ["O", 0.1864, 0.8878, 0.5896], ["Zn", 0.3515, 0.2516, 0.6119], ["N", 0.6338, 0.1204, 0.9726], ["Dy", 0.4859, 0.4894, 0.9439], ["O", 0.5423, 0.6768, 0.9607], ["O", 0.933, 0.9656, 0.5518], ["O", 0.011, 0.3915, 0.4574], ["Zn", 0.3571, 0.0901, 0.7644], ["Zn", 0.3206, 0.0125, 0.5709], ["O", 0.133, 0.6426, 0.9813], ["Dy", 0.5872, 0.5205, 0.774], ["N", 0.3635, 0.153, 0.8151], ["O", 0.4255, 0.8515, 0.6645], ["Zn", 0.1389, 0.0325, 0.6245], ["N", 0.0828, 0.6159, 0.4514], ["O", 0.8037, 0.8111, 0.791], ["Zn", 0.7958, 0.7851, 0.7352], ["O", 0.5556, 0.6059, 0.6238], ["O", 0.4796, 0.6489, 0.7374], ["O", 0.4834, 0.7176, 0.5244], ["O", 0.5453, 0.9045, 0.8345], ["O", 0.7122, 0.5151, 0.9601], ["Dy", 0.8276, 0.9917, 0.8137], ["O", 0.4615, 0.068, 0.9019], ["O", 0.5138, 0.4937, 0.8845], ["Zn", 0.6817, 0.7142, 0.6012], ["Zn", 0.2703, 0.2762, 0.6969], ["Zn", 0.0508, 0.8866, 0.8521], ["O", 0.2863, 0.3052, 0.5595], ["O", 0.5544, 0.4905, 0.549], ["O", 0.9797, 0.7115, 0.5373], ["O", 0.9492, 0.1936, 0.5145], ["O", 0.5086, 0.4759, 0.4675], ["O", 0.7415, 0.0906, 0.8693], ["O", 0.765, 0.3224, 0.8964], ["O", 0.9428, 0.7515, 0.9543], ["Dy", 0.5435, 0.0952, 0.8435], ["Dy", 0.9173, 0.5091, 0.5639], ["Zn", 0.9323, 0.6557, 0.4843], ["O", 0.4575, 0.9735, 0.4675], ["Zn", 0.4221, 0.3047, 0.8051], ["Zn", 0.0787, 0.3805, 0.7448], ["O", 0.4099, 0.4639, 0.7928], ["O", 0.0301, 0.4947, 0.6201], ["O", 0.6347, 0.8425, 0.7298], ["O", 0.3663, 0.7313, 0.8896], ["Dy", 0.5646, 0.9777, 0.634], ["N", 0.9334, 0.7268, 0.71], ["Dy", 0.496, 0.8193, 0.7786], ["N", 0.1646, 0.1081, 0.4476], ["O", 0.0136, 0.1545, 0.619], ["O", 0.7482, 0.5061, 0.8171], ["Zn", 0.8817, 0.3489, 0.4928]]}, "structure_after_r2scan": {"lattice_angstrom": [[11.361, 0.0, 0.0], [0.0, 11.361, 0.0], [0.0, 0.0, 33.951]], "sites_fractional": [["Ge", 0.0336, 0.023, 0.423], ["Ge", 0.2334, 0.2368, 0.4209], ["Ge", 0.0154, 0.4971, 0.4154], ["Ge", 0.1823, 0.7384, 0.431], ["Ge", 0.508, 0.0158, 0.4164], ["Ge", 0.7231, 0.239, 0.4137], ["Ge", 0.511, 0.5221, 0.4151], ["Ge", 0.7373, 0.7316, 0.4157], ["Ge", 0.1341, 0.3729, 0.3743], ["Ge", 0.3707, 0.1292, 0.377], ["Ge", 0.1136, 0.8736, 0.3782], ["Ge", 0.3518, 0.6366, 0.3841], ["Ge", 0.6171, 0.38, 0.3733], ["Ge", 0.8818, 0.1275, 0.381], ["Ge", 0.6261, 0.877, 0.3772], ["Ge", 0.872, 0.6131, 0.3761], ["Ge", 0.9996, 0.2505, 0.3351], ["Ge", 0.2476, 0.9962, 0.336], ["Ge", 0.9954, 0.7463, 0.3351], ["Ge", 0.2562, 0.5039, 0.3349], ["Ge", 0.4961, 0.2482, 0.3336], ["Ge", 0.7554, 0.0028, 0.3363], ["Ge", 0.4931, 0.748, 0.3375], ["Ge", 0.748, 0.4975, 0.3327], ["Ge", 0.125, 0.125, 0.2928], ["Ge", 0.375, 0.375, 0.2928], ["Ge", 0.125, 0.625, 0.2928], ["Ge", 0.375, 0.875, 0.2928], ["Ge", 0.625, 0.125, 0.2928], ["Ge", 0.875, 0.375, 0.2928], ["Ge", 0.625, 0.625, 0.2928], ["Ge", 0.875, 0.875, 0.2928], ["Ge", 0.0, 0.0, 0.251], ["Ge", 0.25, 0.25, 0.251], ["Ge", 0.0, 0.5, 0.251], ["Ge", 0.25, 0.75, 0.251], ["Ge", 0.5, 0.0, 0.251], ["Ge", 0.75, 0.25, 0.251], ["Ge", 0.5, 0.5, 0.251], ["Ge", 0.75, 0.75, 0.251], ["Ge", 0.125, 0.375, 0.2091], ["Ge", 0.375, 0.125, 0.2091], ["Ge", 0.125, 0.875, 0.2091], ["Ge", 0.375, 0.625, 0.2091], ["Ge", 0.625, 0.375, 0.2091], ["Ge", 0.875, 0.125, 0.2091], ["Ge", 0.625, 0.875, 0.2091], ["Ge", 0.875, 0.625, 0.2091], ["Ge", 0.0, 0.25, 0.1673], ["Ge", 0.25, 0.0, 0.1673], ["Ge", 0.0, 0.75, 0.1673], ["Ge", 0.25, 0.5, 0.1673], ["Ge", 0.5, 0.25, 0.1673], ["Ge", 0.75, 0.0, 0.1673], ["Ge", 0.5, 0.75, 0.1673], ["Ge", 0.75, 0.5, 0.1673], ["Ge", 0.125, 0.125, 0.1255], ["Ge", 0.375, 0.375, 0.1255], ["Ge", 0.125, 0.625, 0.1255], ["Ge", 0.375, 0.875, 0.1255], ["Ge", 0.625, 0.125, 0.1255], ["Ge", 0.875, 0.375, 0.1255], ["Ge", 0.625, 0.625, 0.1255], ["Ge", 0.875, 0.875, 0.1255], ["Ge", 0.001, 0.9997, 0.0817], ["Ge", 0.2529, 0.2506, 0.0822], ["Ge", 0.0009, 0.5007, 0.0852], ["Ge", 0.2442, 0.7528, 0.083], ["Ge", 0.5091, 0.9951, 0.0819], ["Ge", 0.7493, 0.2494, 0.0846], ["Ge", 0.4953, 0.5012, 0.0825], ["Ge", 0.7487, 0.753, 0.0822], ["Ge", 0.1293, 0.3872, 0.0422], ["Ge", 0.3796, 0.1191, 0.0419], ["Ge", 0.125, 0.8762, 0.0369], ["Ge", 0.3715, 0.6328, 0.0408], ["Ge", 0.6126, 0.3614, 0.0425], ["Ge", 0.8759, 0.1309, 0.0416], ["Ge", 0.6391, 0.8778, 0.0346], ["Ge", 0.8733, 0.6209, 0.0431], ["Ge", 0.9843, 0.2824, 0.0042], ["Ge", 0.2836, 0.9779, 0.9981], ["Ge", 0.0064, 0.7278, 0.9985], ["Ge", 0.2282, 0.5298, 0.9975], ["Ge", 0.52, 0.2154, 0.9962], ["Ge", 0.7564, 0.0358, 0.9907], ["Ge", 0.4788, 0.7689, 0.9976], ["Ge", 0.7571, 0.4719, 0.0068], ["Dy", 0.1931, 0.4677, 0.5819], ["N", 0.1331, 0.9632, 0.8819], ["Zn", 0.3216, 0.9666, 0.6969], ["Zn", 0.4949, 0.2296, 0.7116], ["O", 0.6193, 0.0697, 0.7764], ["Dy", 0.7313, 0.7074, 0.9447], ["Zn", 0.57, 0.1823, 0.5697], ["O", 0.1976, 0.3572, 0.6425], ["Zn", 0.0547, 0.8194, 0.6961], ["Dy", 0.5579, 0.7109, 0.6762], ["N", 0.8498, 0.0475, 0.9467], ["Dy", 0.8172, 0.6803, 0.8333], ["Dy", 0.5459, 0.7764, 0.8741], ["O", 0.7414, 0.2832, 0.4629], ["Dy", 0.1234, 0.372, 0.9083], ["O", 0.9721, 0.5045, 0.9136], ["O", 0.2208, 0.4282, 0.721], ["O", 0.1948, 0.6695, 0.6852], ["O", 0.5159, 0.677, 0.8171], ["O", 0.7789, 0.3527, 0.6548], ["Zn", 0.8449, 0.2198, 0.8552], ["O", 0.8479, 0.875, 0.8587], ["O", 0.7056, 0.021, 0.5026], ["N", 0.0274, 0.2196, 0.7166], ["Zn", 0.2711, 0.9854, 0.4701], ["N", 0.332, 0.9141, 0.7557], ["Dy", 0.1383, 0.228, 0.511], ["O", 0.0644, 0.4192, 0.5344], ["Zn", 0.6312, 0.4135, 0.8577], ["Dy", 0.6428, 0.437, 0.5984], ["O", 0.2279, 0.2235, 0.8939], ["O", 0.6882, 0.7633, 0.5414], ["O", 0.8205, 0.523, 0.5008], ["O", 0.2935, 0.0957, 0.6164], ["Zn", 0.091, 0.5761, 0.8187], ["N", 0.3962, 0.8877, 0.9739], ["N", 0.2246, 0.8133, 0.4763], ["O", 0.9841, 0.9498, 0.4661], ["O", 0.8627, 0.3711, 0.9856], ["O", 0.8045, 0.3525, 0.5685], ["Zn", 0.6269, 0.0181, 0.7235], ["Dy", 0.0705, 0.66, 0.9059], ["Zn", 0.1758, 0.9322, 0.7728], ["Dy", 0.2546, 0.7812, 0.6339], ["N", 0.8373, 0.2219, 0.7973], ["N", 0.6888, 0.1049, 0.5986], ["Zn", 0.9669, 0.146, 0.767], ["Zn", 0.5209, 0.9796, 0.9443], ["Zn", 0.7158, 0.1735, 0.9223], ["Zn", 0.2876, 0.9048, 0.8906], ["O", 0.2236, 0.067, 0.9605], ["Dy", 0.0876, 0.8818, 0.5283], ["Zn", 0.7845, 0.9548, 0.9032], ["Zn", 0.833, 0.4273, 0.9257], ["O", 0.2098, 0.0472, 0.5222], ["Dy", 0.9897, 0.3112, 0.6539], ["N", 0.9947, 0.4877, 0.7818], ["O", 0.1781, 0.5284, 0.8718], ["O", 0.7029, 0.5796, 0.6968], ["O", 0.2687, 0.3089, 0.4667], ["Zn", 0.8387, 0.8263, 0.5413], ["O", 0.9842, 0.4715, 0.6953], ["Zn", 0.0988, 0.0811, 0.701], ["O", 0.2925, 0.6301, 0.5963], ["Zn", 0.6716, 0.2446, 0.778], ["O", 0.2791, 0.4748, 0.9519], ["O", 0.0051, 0.2119, 0.8774], ["Dy", 0.2899, 0.596, 0.7419], ["Dy", 0.8618, 0.154, 0.5717], ["Dy", 0.3486, 0.5912, 0.8433], ["O", 0.7836, 0.5897, 0.6029], ["Zn", 0.1324, 0.5036, 0.4894], ["Zn", 0.6327, 0.1671, 0.488], ["O", 0.0529, 0.2615, 0.9586], ["O", 0.0051, 0.7048, 0.848], ["N", 0.1484, 0.9425, 0.6759], ["O", 0.2271, 0.6553, 0.7967], ["Zn", 0.965, 0.5994, 0.7418], ["Dy", 0.158, 0.1239, 0.842], ["O", 0.4722, 0.9643, 0.5688], ["O", 0.6603, 0.8311, 0.6377], ["O", 0.5065, 0.3022, 0.6106], ["Zn", 0.319, 0.6953, 0.5025], ["Dy", 0.0475, 0.0864, 0.9281], ["O", 0.7843, 0.7494, 0.4646], ["O", 0.7112, 0.6671, 0.8859], ["Dy", 0.8675, 0.5856, 0.661], ["O", 0.644, 0.8703, 0.9252], ["O", 0.5104, 0.2193, 0.5203], ["Zn", 0.1468, 0.5108, 0.6712], ["O", 0.2778, 0.537, 0.5176], ["Zn", 0.4456, 0.621, 0.571], ["Zn", 0.343, 0.1613, 0.9274], ["Dy", 0.558, 0.9017, 0.5176], ["Zn", 0.8698, 0.0419, 0.4942], ["O", 0.5656, 0.2859, 0.8262], ["O", 0.6083, 0.1343, 0.4287], ["N", 0.0394, 0.0041, 0.7948], ["O", 0.6172, 0.6346, 0.43], ["O", 0.5996, 0.1111, 0.6801], ["N", 0.348, 0.1466, 0.7079], ["Zn", 0.8605, 0.3934, 0.7968], ["Zn", 0.6915, 0.4061, 0.7], ["N", 0.5904, 0.3442, 0.7383], ["Dy", 0.6375, 0.6016, 0.4985], ["Dy", 0.4102, 0.3801, 0.5114], ["O", 0.4512, 0.2837, 0.9546], ["Zn", 0.6945, 0.2051, 0.6437], ["O", 0.174, 0.8914, 0.5866], ["Zn", 0.3421, 0.2526, 0.6081], ["N", 0.6217, 0.1143, 0.9697], ["Dy", 0.4794, 0.4818, 0.9422], ["O", 0.5315, 0.6712, 0.9598], ["O", 0.922, 0.9689, 0.5477], ["O", 0.0021, 0.3926, 0.454], ["Zn", 0.3441, 0.0949, 0.7628], ["Zn", 0.3087, 0.0109, 0.5675], ["O", 0.1245, 0.6375, 0.9772], ["Dy", 0.5717, 0.523, 0.7724], ["N", 0.3364, 0.1608, 0.814], ["O", 0.4142, 0.8533, 0.66], ["Zn", 0.1303, 0.0363, 0.623], ["N", 0.0772, 0.618, 0.4474], ["O", 0.7583, 0.799, 0.7872], ["Zn", 0.7848, 0.7851, 0.7311], ["O", 0.5459, 0.6095, 0.6188], ["O", 0.4733, 0.6547, 0.7349], ["O", 0.4759, 0.7188, 0.5194], ["O", 0.5713, 0.9146, 0.8315], ["O", 0.7018, 0.5099, 0.9586], ["Dy", 0.7637, 0.9814, 0.8127], ["O", 0.4272, 0.0336, 0.8983], ["O", 0.4923, 0.4947, 0.8823], ["Zn", 0.6714, 0.7192, 0.5964], ["Zn", 0.2594, 0.2819, 0.6931], ["Zn", 0.0217, 0.8916, 0.8437], ["O", 0.2745, 0.3085, 0.556], ["O", 0.5478, 0.4917, 0.5445], ["O", 0.9717, 0.7149, 0.533], ["O", 0.9425, 0.1963, 0.5112], ["O", 0.5041, 0.4741, 0.464], ["O", 0.7142, 0.0915, 0.8681], ["O", 0.7451, 0.3224, 0.8942], ["O", 0.9311, 0.7477, 0.9528], ["Dy", 0.5135, 0.1003, 0.8421], ["Dy", 0.9091, 0.5152, 0.5603], ["Zn", 0.9258, 0.6579, 0.4802], ["O", 0.4505, 0.9732, 0.4632], ["Zn", 0.3977, 0.3124, 0.8045], ["Zn", 0.0627, 0.3744, 0.7421], ["O", 0.3952, 0.4722, 0.7908], ["O", 0.0193, 0.5002, 0.6169], ["O", 0.6271, 0.8502, 0.7216], ["O", 0.3564, 0.7547, 0.8812], ["Dy", 0.5508, 0.9808, 0.6291], ["N", 0.9248, 0.7265, 0.7079], ["Dy", 0.5052, 0.8251, 0.7743], ["N", 0.1583, 0.1086, 0.443], ["O", 0.0028, 0.1557, 0.6158], ["O", 0.7284, 0.5014, 0.8152], ["Zn", 0.8737, 0.3517, 0.4913]]}, "definitions": "The barrier for holes is the channel's valence edge less the insulator's, and that for electrons is the insulator's conduction edge less the channel's. By our own rule, the glass's valence edge passes over one filled level for every 20 anions, which in oxides usually puts it 0.2 to 0.7 eV under the highest, and with nitrogen can put it further. Its conduction edge passes over up to as many empty levels that are spread over fewer than ten atoms.", "run_times": ["r²SCAN and HSE06 on the channel's crystal in our DFT code (8 atoms): 44 s on 16 vCPUs (Intel Xeon).", "melt, quench and vibrations of the glass with PET-MAD, 6 runs (115 atoms): 954 to 3,146 s each on 4 vCPUs (AMD EPYC, Intel Xeon).", "r²SCAN relaxation of the glass in our DFT code, 6 runs (115 atoms): 404 to 1,862 s each on 16 vCPUs (Intel Xeon).", "levels of the glass in our DFT code, once with HSE06 and twice with dielectric-dependent PBE0, 6 runs (115 atoms): 347 to 795 s each on 16 vCPUs (AMD EPYC, Intel Xeon).", "melt and quench of the insulator on the channel with PET-MAD, 10 runs (249 atoms): 669 to 1,585 s each on 16 vCPUs (AMD EPYC, Intel Xeon).", "r²SCAN relaxation of the stack in our DFT code, 10 runs (249 atoms): 342 to 769 s each on 16 vCPUs (AMD EPYC, Intel Xeon)."]}